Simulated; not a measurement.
{"formula": "ZnMn3O7", "space_group": "R-3", "property": "relaxed structure and formation energy", "method": {"name": "r²SCAN+U+rVV10 (U = 1.7 eV on Mn)", "program": "dft", "known_error": "On oxides and halides with a U in our tests, it missed measured formation enthalpies by 0.03 eV per atom and volumes by 2% on average. Its competing phases and elements may have used any of our builds. Put on one zero, their energies agreed within 0.13 meV per atom in nine of ten, but about one magnetic run in fifty ended in another state."}, "notes": ["The hull is built from a list of measured and predicted phases of these elements, in the same method. Most of those were relaxed by a learned potential and then loosely by DFT, which in a few left the potential's cell as it was.", "The energies of the metals with a U, and of O₂, F₂ and Cl₂, each have a shift that is fitted to measured formation enthalpies.", "A label such as O1 counts that element's sites, in the structure's order.", "A crystal with this formula and space group has been made, but this one began from another, predicted structure, and needn't have the same arrangement of atoms.", "The formation energy is relative to hcp Zn, Mn's fitted energy and O₂'s fitted energy.", "Our list of phases has no other structure of this formula, so none was compared.", "In our tests on oxides, the gap in r²SCAN with a U missed measured ones by 0.5 eV on average, and was about as often too wide as too narrow.", "r²SCAN+U+rVV10 can choose the wrong magnetic order, or give one to a crystal that really has none."], "caution": "Some of these results are doubtful; see the notes after them.", "values": {"formation_energy_eV_per_atom": -1.813, "energy_above_hull_meV_per_atom": 31, "band_gap_eV": 2.08, "gap_is_direct": false, "least_direct_gap_eV": 2.19, "density_g_per_cm3": 4.91, "volume_Å3_per_atom": 10.51, "magnetic_order": "ferromagnetic", "kind_of_order_is_decided_in_this_method": true, "net_moment_μB_per_formula_unit": 9.0, "dimensions_of_bonding": 3, "is_polar": false, "nearest_neighbours_Å": {"Mn–O": 1.85, "Zn–O": 1.94}, "neighbours": {"Zn": "4 O at 1.94 Å [ZnO₄ tetrahedron, angles 106 to 113°]", "Mn": "6 O at 1.85 to 1.96 Å [MnO₆ octahedron, angles 82 to 99°]", "O1": "1 Zn at 1.94 Å and 3 Mn at 1.96 Å", "O2": "3 Mn (2 at 1.90 and 1 at 1.93 Å)", "O3": "2 Mn at 1.85 and 1.87 Å and 1 Zn at 1.94 Å"}, "shortest_distances_of_other_pairs_Å": {"Mn–Mn": 2.82, "Zn–Mn": 3.32, "Zn–Zn": 3.56}, "lowest_mixture_of_other_formulas": [{"formula": "Zn2Mn3O8", "space_group": "Pmn2_1", "share_of_atoms": 0.591, "formation_energy_eV_per_atom": -1.841, "structure_is_by_analogy": true}, {"formula": "MnO2", "space_group": "P4_2/mnm", "share_of_atoms": 0.409, "formation_energy_eV_per_atom": -1.849, "structure_is_from": "the Materials Project"}], "energy_above_that_mixture_meV_per_atom": 31}, "structure": {"cell": {"a": 7.547, "c": 14.066}, "sites": [["Zn", "6c", 0, 0, 0.1266], ["Mn", "18f", 0.0493, 0.2443, 0.6647], ["O", "6c", 0, 0, 0.2646], ["O", "18f", 0.0448, 0.2386, 0.4017], ["O", "18f", 0.0542, 0.2594, 0.9268]], "relaxed_in": "r²SCAN+U+rVV10 (U = 1.7 eV on Mn)", "before_relaxation": {"source": "a calculated one from the Materials Project", "space_group": "R-3", "cell": {"a": 7.773, "c": 18.011}, "sites": [["Zn", "6c", 0, 0, 0.0804], ["Mn", "18f", 0.0505, 0.2398, 0.6681], ["O", "6c", 0, 0, 0.2785], ["O", "18f", 0.0455, 0.237, 0.3849], ["O", "18f", 0.0566, 0.2675, 0.9391]]}}, "notes_on_the_results": {"notes": ["DFT reaches this structure both by itself and after a learned potential has taken the relaxation's first steps. No distortion of lower symmetry was looked for, except any that an order of spins or orbitals brings, so the crystal may be unstable against one.", "The crystal's relaxation moved far from the starting structure.", "Through its 4 O, Zn shares corners with 9 Mn. Through its 6 O, Mn shares edges with 5 Mn, and corners with 3 Zn.", "The crystal's strongest bonds, judged by their lengths, formed layers before its relaxation, and now form a three-dimensional network. A bond that joins them, Zn–O, has shortened from 3.57 to 1.94 Å.", "The relaxed crystal is itself among the listed phases, one from the Materials Project, and the Materials Project or the COD lists a sample in its space group.", "Occupations of the d shells' natural orbitals, out of 1 for each spin, with U = 1.7 eV on Mn: Mn, majority 0.99 × 3, 0.50 × 2 and minority 0.33, 0.31, 0.14, 0.11 × 2.", "The band gap is indirect, from the zone-boundary point k = (0, 0.5, 1) to a point near k = (0.3, 0.1, 0.03). Both edges of the gap belong to the majority spin. The least direct gap within one spin lies at a point near k = (0.33, 0.1, 0.06). Here k is in the reciprocal axes of the conventional cell."]}, "run_times": {"relaxation_and_ground_state": ["The learned potential PET-OMat, first guess at the structure, which DFT may not use (22 atoms): 16 s on 4 vCPUs (AMD EPYC).", "r²SCAN+U+rVV10 single point, 20 runs (spin-polarised): from 5 s (22 atoms, 3×3×3 k-mesh, light settings) to 19 s (88 atoms, 8 k-points, light settings) on 16 vCPUs, summing to 3.8 min.", "r²SCAN+U+rVV10 single point, 5 runs (22 atoms): from 12 s (3×3×3 k-mesh, light settings) to 20 s (3×3×3 k-mesh, spin-polarised, light settings) on 4 vCPUs (Intel Xeon), summing to 81 s.", "r²SCAN+U+rVV10 relaxation, 3 runs (22 atoms, spin-polarised): from 10 s (3×3×3 k-mesh, 2 steps) to 14 s (50 k-points, 7 steps) on 16 vCPUs, summing to 37 s.", "r²SCAN+U+rVV10 single point with band energies, 3 runs (22 atoms, 162 k-points, spin-polarised): from 12 s (bands at 38 k-points) to 21 s (bands at 83 k-points) on 16 vCPUs (AMD EPYC), summing to 51 s.", "Together these used 90 vCPU-minutes."]}}